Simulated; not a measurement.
{"formula": "TiO2", "space_group": "P4_2/mnm", "property": "a dopant's or impurity's charge states, levels and formation energy", "of": {"defect": "Sn on Ti's site"}, "series": ["Guests on Ti's site in TiO2 (P4_2/mnm)", "Sn on Ti's site in different crystals"], "results": {"r²SCAN": {"method": {"name": "r²SCAN supercell at one k-point, searched from several starting structures in PBEsol, corrected for its size, and set against HSE06's band edges", "program": "VASP 6.6.1 for the supercells and the alignment of the band edges, and our DFT code for the host's permittivities, gap in HSE06 and competing phases, with our own scripts for the search, the relaxations and the size correction", "known_error": "As it's run here, against 16 measured levels of s and p elements on a site (12 in Si or Ge), this method was 0.09 eV off on average, or 7% of the gap (34% at worst), where guessing mid-gap is 31% off. That passed our mark. It gave no value for 2 more. The tests of the method as it's run here weren't blind: the calculation, and our rules for which values count, were refined after results on those cases had been seen, though nothing was fitted to them. Formation energies were checked only for 8 interstitial 3d metals in Si, and were 0.43 eV (16%) from measured ones on average, and mostly too low.", "formation_energies": "They are VASP's, all lowered by 0.03 eV, which is our DFT code's difference from it on single points at a charge of 0, each with its own elements. That is because VASP's PAW files here are lighter."}, "values": {"host_band_gap_in_HSE06_eV": 3.38, "stable_charges": [0], "further_charges_may_be_stable": true, "transition_levels": [], "formation_energy_with_fermi_level_at_valence_band_top_eV": {"0": 0.32}, "formation_energy_with_fermi_level_in_mid_gap_eV": 0.32, "growth_for_these_energies": {"favours_the_defect": "most", "chemical_potentials_from_elements_at_0_K_eV": {"Sn": 0.0, "Ti": -4.35}, "in_equilibrium_with": ["solid SnO₂ from the Materials Project"]}}, "bader_charges": {"method": "Bader's partition of r²SCAN's density in our DFT code, on VASP's structures and spins, in units of e. They are usually much smaller than formal charges.", "by_the_cell's_charge": {"0": {"guest": 2.65, "atom_that_it_replaces": 2.38, "nearest_neighbours": [{"element": "O", "count": 6, "mean_charge": -1.23, "in_the_perfect_crystal": -1.19}]}}}, "second_code": {"method": "Our DFT code repeated the stable states in r²SCAN as single points on VASP's structures and spins, with its own PAW files and its own energies of the elements. It then searched each for a lower electronic state, with the spin free and the atoms held. The structures, the band edges, any change in a larger supercell and any hydrogen-like estimate are taken from the first calculation, so those aren't checked. For a localised carrier only the closed shell at its structure was repeated, since its energy is taken from that.", "formation_energy_from_the_elements_in_mid_gap": {"VASP_eV": 4.69, "dft_eV": 4.66, "difference_as_percent": -0.6}, "search_by_charge": {"0": "It found no state more than 0.05 eV lower."}}}, "HSE06": {"method": {"name": "HSE06 supercell at one k-point, with the atoms relaxed from where r²SCAN left them after a search in PBEsol, and corrected for its size", "program": "Our DFT code, after the semilocal runs in VASP 6.6.1, with our own scripts for the search, the relaxations and the size correction", "known_error": "As it's run here, against 18 measured levels of s and p elements on a site (13 in Si or Ge), this method was 0.08 eV off on average, or 9% of the gap (36% at worst), and mostly too high, where guessing mid-gap is 32% off. That passed our mark. The tests of the method as it's run here weren't blind: the calculation, and our rules for which values count, were refined after results on those cases had been seen, though nothing was fitted to them."}, "values": {"host_band_gap_eV": 3.42, "stable_charges": [1, 0], "further_charges_may_be_stable": true, "transition_levels": [{"charges": "+1/0", "above_valence_band_eV": 0.16, "below_conduction_band_eV": 3.26}], "capture_of_a_carrier": {"charge_before": 1, "captures": "electron", "zero_phonon_line_eV": 3.26, "relaxation_energy_eV": 1.25, "mean_phonon_energy_meV": 58, "huang_rhys_factor": 21.3, "classical_barrier_to_nonradiative_capture_eV": 0.81, "emission_peak_if_radiative_eV": 2.01}}}, "DD-RSH-CAM": {"method": {"name": "DD-RSH-CAM supercell at one k-point, with the atoms relaxed from where r²SCAN left them after a search in PBEsol, and corrected for its size", "program": "Our DFT code, after the semilocal runs in VASP 6.6.1, with our own scripts for the search, the relaxations and the size correction", "known_error": "As it's run here, against 16 measured levels of s and p elements on a site (13 in Si or Ge), this method was 0.10 eV off on average, or 10% of the gap (42% at worst), and mostly too high, where guessing mid-gap is 31% off. That passed our mark. It gave no value for 2 more. The tests of the method as it's run here weren't blind: the calculation, and our rules for which values count, were refined after results on those cases had been seen, though nothing was fitted to them."}, "values": {"host_band_gap_eV": 4.12, "stable_charges": [1, 0], "further_charges_may_be_stable": true, "transition_levels": [{"charges": "+1/0", "above_valence_band_eV": 0.7, "below_conduction_band_eV": 3.41}]}}}, "formation_energy_from_the_elements_in_mid_gap": {"about": "The guest comes from its element at 0 K, and any atom that it replaces returns to its own, so no compound limits their chemical potentials. The Fermi level is in the middle of HSE06's gap, and each method has its own lowest charge there. The elements have r²SCAN's structures and magnetic orders in each method, but for weak moments and moves worth under 0.05 eV, and any change that r²SCAN found in a larger supercell is added in each. Unless it's noted otherwise, the r²SCAN and rev-vdW-DF2 values are VASP's, shifted by our DFT code's difference from it on single points in r²SCAN. The HSE06 value comes from the same code and supercells as its levels, with no dispersion forces. The rev-vdW-DF2 value comes from single points in VASP on r²SCAN's structures and spins, at each charge within 0.5 eV of the lowest in r²SCAN. HSE06's and rev-vdW-DF2's formation energies haven't been checked against measurements. HSE06's value rests on elemental Ti, and a hybrid is poorly suited to a metal with partly filled d bands.", "r²SCAN": {"program": "VASP, shifted towards our DFT code", "charge": 0, "energy_eV": 4.66}, "HSE06": {"program": "our DFT code", "charge": 0, "energy_eV": 4.74, "by_charge_with_fermi_level_at_valence_band_top_eV": {"+1": 4.58, "0": 4.74}}, "rev-vdW-DF2": {"program": "VASP, shifted towards our DFT code", "charge": 0, "energy_eV": 4.66}, "agreement": {"on_the_sign": "they agree", "spread_eV": 0.08, "spread_as_percent_of_the_mean_size": 2}}, "explaining_quantities": {"about": "These are for the first supercell, and the charges that came out stable, except those whose energy is only an estimate. Each functional relaxes from the last one's structure, and stops once it's predicted to gain under 8 meV more (16 in r²SCAN, after its first step), so distances may be a few hundredths of an Å off its own minimum, or still the last one's. One k-point can split bonds that should be equal, by as much as 6% for a soft centre in a narrow gap, and so a splitting of that size doesn't show a real distortion. A guest's move off its site may be false too. Orbitals are Kohn–Sham ones at the supercell's one k-point, which misses the band edges, and count from that functional's own valence-band top with no correction for the cell's charge, so they aren't transition levels. The nearest atoms needn't all be bonded.", "host_band_edges_on_r²SCAN's_structure_with_the_mean_potentials_aligned": {"r²SCAN": {"valence_band_top_eV": 0.0, "conduction_band_bottom_eV": 2.19}, "HSE06": {"valence_band_top_eV": -0.63, "conduction_band_bottom_eV": 2.75}}, "r²SCAN": {"moments_and_shares": "within VASP's atomic spheres", "nearest_atoms_of_the_replaced_atom_Å": {"O": [1.95, 1.95, 1.95, 1.95, 1.98, 1.98]}, "by_charge": {"+1": {"is_settled": false, "nearest_atoms_Å": {"O": [2.03, 2.03, 2.04, 2.04, 2.04, 2.06]}, "guest_off_its_site_Å": 0.01, "largest_move_of_a_host_atom_Å": 0.16, "percent_of_the_trapped_carrier_on_the_guest": 0}, "0": {"nearest_atoms_Å": {"O": [2.03, 2.02, 2.03, 2.03, 2.03, 2.03]}, "guest_off_its_site_Å": 0.0, "largest_move_of_a_host_atom_Å": 0.09, "the_cell's_moment_μB": 0, "highest_filled_orbital": {"eV": -0.16, "percent_on_the_guest": 0}, "lowest_empty_orbital": {"eV": 2.41, "percent_on_the_guest": 0}}}}, "HSE06": {"moments_and_shares": "Hirshfeld's and Voronoi's, in our DFT code", "nearest_atoms_of_the_replaced_atom_Å": {"O": [1.94, 1.94, 1.94, 1.94, 1.99, 1.99]}, "by_charge": {"+2": {"is_settled": false, "nearest_atoms_Å": {"O": [1.94, 1.95, 2.0, 2.06, 2.06, 2.14]}, "guest_off_its_site_Å": 0.28, "largest_move_of_a_host_atom_Å": 0.96, "the_cell's_moment_μB": 0, "highest_filled_orbital": {"eV": -0.19, "percent_on_the_guest": 0}, "lowest_empty_orbital": {"eV": 3.7, "percent_on_the_guest": 0}}, "+1": {"nearest_atoms_Å": {"O": [2.0, 2.02, 2.03, 2.03, 2.04, 2.12]}, "guest_off_its_site_Å": 0.08, "largest_move_of_a_host_atom_Å": 0.22, "the_cell's_moment_μB": 1, "moment_on_the_guest_μB": 0.01, "highest_filled_orbital": {"eV": -0.18, "percent_on_the_guest": 0}, "lowest_empty_orbital": {"eV": 1.43, "percent_on_the_guest": 1}}, "0": {"nearest_atoms_Å": {"O": [2.04, 2.04, 2.04, 2.04, 2.04, 2.04]}, "guest_off_its_site_Å": 0.0, "largest_move_of_a_host_atom_Å": 0.1, "the_cell's_moment_μB": 0, "highest_filled_orbital": {"eV": -0.17, "percent_on_the_guest": 0}, "lowest_empty_orbital": {"eV": 3.61, "percent_on_the_guest": 0}}}}, "DD-RSH-CAM": {"moments_and_shares": "Hirshfeld's and Voronoi's, in our DFT code", "nearest_atoms_of_the_replaced_atom_Å": {"O": [1.94, 1.94, 1.94, 1.94, 1.99, 1.99]}, "by_charge": {"+2": {"is_settled": false, "nearest_atoms_Å": {"O": [1.93, 1.96, 2.01, 2.04, 2.06, 2.13]}, "guest_off_its_site_Å": 0.29, "largest_move_of_a_host_atom_Å": 0.98, "the_cell's_moment_μB": 0, "highest_filled_orbital": {"eV": -0.2, "percent_on_the_guest": 0}, "lowest_empty_orbital": {"eV": 4.39, "percent_on_the_guest": 0}}, "+1": {"nearest_atoms_Å": {"O": [2.0, 2.02, 2.03, 2.03, 2.04, 2.13]}, "guest_off_its_site_Å": 0.09, "largest_move_of_a_host_atom_Å": 0.22, "the_cell's_moment_μB": 1, "moment_on_the_guest_μB": 0.01, "highest_filled_orbital": {"eV": -0.19, "percent_on_the_guest": 0}, "lowest_empty_orbital": {"eV": 2.45, "percent_on_the_guest": 1}}, "0": {"nearest_atoms_Å": {"O": [2.04, 2.03, 2.03, 2.04, 2.05, 2.05]}, "guest_off_its_site_Å": 0.0, "largest_move_of_a_host_atom_Å": 0.1, "the_cell's_moment_μB": 0, "highest_filled_orbital": {"eV": -0.18, "percent_on_the_guest": 0}, "lowest_empty_orbital": {"eV": 4.29, "percent_on_the_guest": 0}}}}}, "structure": {"host": {"relaxed_in": "r²SCAN", "relaxed_by": "our DFT code", "cell": {"a": 4.596, "c": 2.953}, "sites": [["Ti", "2a", 0, 0, 0], ["O", "4f", 0.3046, 0.3046, 0]], "starting_structure": "a measured one from the Crystallography Open Database"}, "defect_in_r²SCAN": {"supercell_vectors_Å": [[9.193, 0.0, -2.953], [0.0, 4.596, -8.859], [4.596, 9.193, 0.0]], "the_16_nearest_atoms_from_the_guest_by_charge_Å": {"+1, not settled": [["O", -1.42, -1.45, -0.01], ["O", 1.45, 1.42, -0.01], ["O", -0.92, 0.92, -1.57], ["O", -0.92, 0.92, 1.57], ["O", 0.94, -0.93, 1.56], ["O", 0.95, -0.95, -1.57], ["Ti", 0.02, -0.01, 3.04], ["Ti", -0.06, 0.03, -3.09], ["O", -1.38, 3.17, 0.0], ["O", -3.18, 1.38, 0.0], ["O", 1.4, -3.18, -0.01], ["O", 3.19, -1.39, -0.02], ["O", 1.41, 1.37, -2.94], ["O", -1.38, -1.41, -2.94], ["Ti", -2.27, 2.28, 1.48], ["Ti", 2.3, -2.27, 1.47]], "0": [["O", 1.43, 1.43, 0.0], ["O", -1.43, -1.43, 0.0], ["O", 0.93, -0.93, -1.55], ["O", 0.93, -0.93, 1.55], ["O", -0.93, 0.93, 1.55], ["O", -0.93, 0.93, -1.55], ["Ti", -0.01, 0.0, -3.04], ["Ti", 0.01, 0.01, 3.05], ["O", 1.39, -3.18, 0.0], ["O", 3.18, -1.39, 0.0], ["O", -3.19, 1.39, 0.0], ["O", -1.39, 3.18, 0.0], ["Ti", 2.28, -2.28, -1.47], ["Ti", -2.28, 2.28, 1.47], ["Ti", -2.29, 2.27, -1.48], ["Ti", 2.3, -2.27, 1.48]]}}}, "notes": {"on all the methods": ["Charges from +2 to −2 were calculated, in a supercell of 78 atoms whose images lie 9.7 Å apart. There, at one mean-value k-point, away from Γ, VASP relaxed 39 defect structures with PBEsol, and then, with r²SCAN, the best at each charge that the defect held. A relaxation stops, often at its first step in the second functional, once it is predicted to gain under 4 meV more in the first or 8 meV in the second (16 after its first step), and that gain is counted. One that runs out of steps may have up to 50 meV left. The size correction (after Kumagai and Oba) uses a static permittivity of over 200. Of the structures in PBEsol, 16 began from random distortions, at charges of +2 and 0, and twelve of these came to no usable end. Where PBEsol left other forms near the best there, the lowest few were relaxed in r²SCAN too. Last, one in PBEsol began from the best structure of a nearby charge. That stage found no clearly lower state that is counted.", "An electron that might trap itself beside it wasn't sought.", "Only the nearest neighbours are listed, so longer bonds may be left out.", "Every value leaves out spin–orbit coupling, which in r²SCAN hardly changes the host's gap.", "The host was relaxed with its symmetry kept. On a coarser k-mesh that both codes took, VASP's gap with the supercell's PAW files differs from our DFT code's in HSE06 by −0.077 eV (−2.3%), and in DD-RSH-CAM by −0.083 eV (−2.1%). The conduction-band bottom is set by our DFT code's gap, so depths below it from VASP's cells would change by as much against VASP's own.", "DD-RSH-CAM's share of exact exchange comes from the electronic permittivity in r²SCAN, and wasn't made self-consistent. Fitted to the screening in the random-phase approximation on r²SCAN's bands, its inverse range is 1.44 Å⁻¹.", "The search can still miss a lower structure. In 91 settled defects of a random sample, twelve further random starting structures at each charge that they held lowered the least energy at some Fermi level by over 0.1 eV in 11, in r²SCAN's first supercell. The median of those falls was 0.4 eV (17% of the gap), and the largest 1.9 eV. Counting unstable charges too, 27 of 424 states fell by over 0.1 eV. This record's values include no such further random structures.", "To scale any error here, 0.1 eV is 3% of this crystal's gap in HSE06. The tests and other runs of ours that the methods' notes cite mostly used earlier builds of the programs."], "on r²SCAN": ["Aligned by the mean electrostatic potential, HSE06's valence-band top lies 0.63 eV below r²SCAN's, and its conduction-band bottom 0.56 eV above r²SCAN's, whose gap is 2.19 eV with the supercell's settings. Unless it is said below, a deep level stays put while those edges move, so its depth changes by that edge's shift.", "With r²SCAN, VASP also ran the states that are stable or nearly so in a larger supercell, of 192 atoms whose images lie 13.0 Å apart, but at a charge of +1, a carrier that was held in the first cell didn't stay localised there by our test, which can be too strict. So they all keep the first cell's energies, of which that state's is less sure than usual. In the larger cell the trapped hole kept 18% of its orbital on its leading atom, against 39% in the first. So it isn't settled that the hole traps itself, and its trapped structure may come from the first cell's small size.", "At a charge of 0, it has 6 O at 2.03 Å, where Ti had 6 O at 1.95 to 1.98 Å. At a charge of +1 the defect has the localised hole. 39% of its orbital is on one O. The O's 2 bonds to Ti, of 1.91 to 1.99 Å, lengthen by between 0.08 and 0.11 Å, and its bond to Sn, of 2.03 Å, lengthens by 0.03 Å.", "At a charge of +2 it or the atoms near it can rearrange, but the best such structure that was found misses being stable by 0.40 eV where it comes nearest: it has 6 O at 1.95 to 2.15 Å, where Ti had 6 O at 1.95 to 1.98 Å, and lies 0.3 Å off the site, and one O atom has moved 0.9 Å off its site, and two O have formed a bond of 1.53 Å.", "These further numbers aren't settled. The distortion that traps the hole costs 0.51 eV, so that its light would peak at 2.87 eV.", "At a charge of +1 the hole was trapped only in the first supercell, so it may be shallow, and that charge's energy and levels aren't settled. Whether a charge more positive than 0 is stable isn't known, since that turns on an energy that this method can't give.", "These numbers aren't settled, and are only for information. With the Fermi level at the valence-band top, the formation energy came out at 0.71 eV at a charge of +2 and 0.31 eV at +1. A localised carrier's energy is from an orbital of the distorted cell without it, and moves with its band edge from r²SCAN to HSE06. Counted from the valence-band top, the runs put the level (+1/0) at 0.00 eV.", "O₂ is taken as no richer than at 1000 K and 1 bar, and all else is at 0 K.", "In such a compound of Ti, HSE06's gap may be too wide as well as too narrow, and the levels' depths err with it. The edges' error also passes into the formation energies of charged states, and of those with a shallow or localised carrier.", "The chemical potentials rest on energies at 0 K in r²SCAN, by our DFT code, of the elements, the host and any competing phases, each relaxed within its symmetry and searched for lower magnetic states in small cells. Those phases were picked from lists of known and predicted crystals by earlier calculations and learned potentials' estimates, so one may have been missed. Unmeasured cells that seem to be only the host with a little of the guest weren't counted.", "The formation energy depends only on the difference between the two chemical potentials, and other pairs may give the same."], "on HSE06": ["Our DFT code then relaxed the perfect cell and three of the defect's structures in HSE06, on the same lattice. The perfect cell's atoms moved by up to 0.02 Å, which gained 0.06 eV, and the defect's structures were given the same moves beforehand. The valence-band top and the gap of 3.42 eV are HSE06's by our DFT code for the crystal's own cell, whose atoms were relaxed likewise, but on a k-mesh and with its symmetry kept. That widened the gap by 0.04 eV.", "At a charge of +2, some of the holes are in a bond between the host's own O atoms. In HSE06 the lowest such bond that we found in the perfect crystal, calculated likewise, has its own level (+2/0) 0.47 eV above the valence-band top. The defect's state in HSE06 lies 0.84 eV higher than it would with such holes in such bonds far away (by that bond's energy in the first supercell), so they are taken as the host's, and that method counts no charge from +2 up. Whether a charge more positive than +1 is stable isn't known.", "At each structure's end our DFT code searched for a lower electronic state, with the net spin free. The atoms were held in that search, so it can miss a state that is lower only once they have moved. For the states that count it found none more than 0.03 eV lower.", "With r²SCAN, VASP also ran the states that are stable or nearly so in a larger supercell, of 192 atoms whose images lie 13.0 Å apart, but at a charge of +1, a carrier that was held in the first cell didn't stay localised there by our test, which can be too strict. So they all keep the first cell's energies, of which that state's is less sure than usual.", "As the Fermi level rises through the gap, the defect's charge seems to go from +2 to +1, then 0. (+2/+1) isn't settled, and came out 0.05 eV above the valence-band top and 3.37 eV below the conduction-band bottom. (+1/0) lies 0.16 eV above the valence-band top and 3.26 eV below the conduction-band bottom. No negative state was found to be stable in the gap.", "Counting from the valence-band top, the study from r²SCAN's energies, in HSE06's gap of 3.38 eV on r²SCAN's structure, has (+1/0) at 0.00 eV. That study's energy at a charge of +1 isn't plain r²SCAN's, whose self-interaction tends to spread a carrier. The trapped hole's energy is taken from its orbital, as calculated in the same structure without that carrier. Not all of that study's levels are settled.", "At a charge of 0, it has 6 O at 2.04 Å, where Ti had 6 O at 1.94 to 1.99 Å. At a charge of +1, with one unpaired electron and 77% of the atoms' spin on one O, it has 6 O at 2.00 to 2.12 Å, where Ti had 6 O at 1.94 to 1.99 Å. At a charge of +2, it has 6 O at 1.94 to 2.14 Å, where Ti had 6 O at 1.94 to 1.99 Å, and lies 0.3 Å off the site, and one O atom has moved 1.0 Å off its site, and two O have formed a bond of 1.48 Å.", "The defect's own relaxation in HSE06 gained 0.12 eV at +2, 0.18 eV at +1 and 0.02 eV at 0.", "At a charge of +1 the defect can capture an electron from the conduction-band bottom, which frees 3.26 eV. The atoms then move, by 2.6 amu^½ Å in mass-weighted distance, and give 1.25 eV to phonons, so the emission peaks at 2.01 eV. Of that relaxation, 0.29 eV is the correction for the cell's size, mostly for the ions' polarisation beyond it. The motion and its forces are only those within the cell. By the forces that set off that motion, the phonons' mean energy is 58 meV, and so the Huang–Rhys factor is 21. That makes the band 0.64 eV wide at half its height in the cold, and 0.71 eV at 300 K. The two states' parabolas cross 0.81 eV up, which is the classical barrier to capture without light. Any error in HSE06's gap passes into these energies. Stiff modes rule the phonons' mean energy, so the Huang–Rhys factor is a lower bound. This hybrid's light, as it's calculated here, wasn't checked against measurement. In r²SCAN a carrier at a charge of +1 didn't stay localised in the larger supercell. The hybrid wasn't run there, so the first cell's small size may be what holds its own, and this capture's numbers are less sure.", "That near the valence-band top, and at so high a charge, (+2/+1) may not lie in the gap at all, given the error of the correction for the cell's size.", "In such a compound of Ti, HSE06's gap may be too wide as well as too narrow, and the levels' depths err with it.", "The search can miss holes that are trapped on separate anions, and the hybrid was given a further start for them only where its notes say so, on one choice of atoms. So a state with several holes may lie lower than any here, by some tenths of an eV or more, which would move or add levels on the valence band's side.", "This Sn has no valence electron left to give once the defect's charge is 0, so at +2 the further holes are on the host's atoms."], "on DD-RSH-CAM": ["Our DFT code then relaxed the perfect cell and three of the defect's structures in DD-RSH-CAM, on the same lattice. The perfect cell's atoms moved by up to 0.02 Å, which gained 0.12 eV, and the defect's structures were given the same moves beforehand. The valence-band top and the gap of 4.12 eV are DD-RSH-CAM's by our DFT code for the crystal's own cell, whose atoms were relaxed likewise, but on a k-mesh and with its symmetry kept. That widened the gap by 0.07 eV. DD-RSH-CAM's share of exact exchange falls from 100% at short range to 14% at long range, which is the inverse of the crystal's electronic permittivity, and is half way between at 0.3 Å. Where a band edge is made of d levels whose shell isn't full, DD-RSH-CAM's gap can be far too wide: by 1 to 3 eV in the monoxides from MnO to NiO (Liu et al., 2020, J. Phys.: Condens. Matter 32, 015502). In our tests it is 0.7 eV too wide in TiO₂, whose shell is empty, and in LiCoO₂, whose cobalt has no moment, it is 6.5 eV where HSE06 gives 4.2.", "At a charge of +2, some of the holes are in a bond between the host's own O atoms. In DD-RSH-CAM the lowest such bond that we found in the perfect crystal, calculated likewise, has its own level (+2/0) 0.80 eV above the valence-band top. The defect's state in DD-RSH-CAM lies 0.86 eV higher than it would with such holes in such bonds far away (by that bond's energy in the first supercell), so they are taken as the host's, and that method counts no charge from +2 up. Whether a charge more positive than +1 is stable isn't known.", "At each structure's end our DFT code searched for a lower electronic state, with the net spin free. The atoms were held in that search, so it can miss a state that is lower only once they have moved. For the states that count it found none more than 0.03 eV lower.", "With r²SCAN, VASP also ran the states that are stable or nearly so in a larger supercell, of 192 atoms whose images lie 13.0 Å apart, but at a charge of +1, a carrier that was held in the first cell didn't stay localised there by our test, which can be too strict. So they all keep the first cell's energies, of which that state's is less sure than usual.", "No negative state was found to be stable in the gap.", "Counting from the valence-band top, the study from r²SCAN's energies, in HSE06's gap of 3.4 eV, has (+1/0) at 0.00 eV. That puts (+1/0) 3.38 eV below HSE06's conduction-band bottom. That study's energy at a charge of +1 isn't plain r²SCAN's, whose self-interaction tends to spread a carrier. The trapped hole's energy is taken from its orbital, as calculated in the same structure without that carrier. Not all of that study's levels are settled.", "At a charge of 0, it has 6 O at 2.04 Å, where Ti had 6 O at 1.94 to 2.00 Å. At a charge of +1, with one unpaired electron and 82% of the atoms' spin on one O, it has 6 O at 2.00 to 2.13 Å, where Ti had 6 O at 1.94 to 2.00 Å. At a charge of +2, it has 6 O at 1.93 to 2.13 Å, where Ti had 6 O at 1.94 to 2.00 Å, and lies 0.3 Å off the site, and one O atom has moved 1.0 Å off its site, and two O have formed a bond of 1.47 Å.", "The defect's own relaxation in DD-RSH-CAM gained 0.15 eV at +2, 0.28 eV at +1 and 0.02 eV at 0.", "Of that relaxation, 0.30 eV is the correction for the cell's size, mostly for the ions' polarisation beyond it. The motion and its forces are only those within the cell. By the forces that set off that motion, the phonons' mean energy is 57 meV, and so the Huang–Rhys factor is 24. That makes the band 0.65 eV wide at half its height in the cold, and 0.73 eV at 300 K. The two states' parabolas cross 0.79 eV up, which is the classical barrier to capture without light. Any error in DD-RSH-CAM's gap passes into these energies. Stiff modes rule the phonons' mean energy, so the Huang–Rhys factor is a lower bound. This hybrid's light, as it's calculated here, wasn't checked against measurement. In r²SCAN a carrier at a charge of +1 didn't stay localised in the larger supercell. The hybrid wasn't run there, so the first cell's small size may be what holds its own, and this capture's numbers are less sure.", "That near the valence-band top, and at so high a charge, (+2/+1) may not lie in the gap at all, given the error of the correction for the cell's size.", "The search can miss holes that are trapped on separate anions, and the hybrid was given a further start for them only where its notes say so, on one choice of atoms. So a state with several holes may lie lower than any here, by some tenths of an eV or more, which would move or add levels on the valence band's side.", "This Sn has no valence electron left to give once the defect's charge is 0, so at +2 the further holes are on the host's atoms."]}, "run_times": ["HSE06 single point, with a search for lower states, in our DFT code (78 atoms): 280 s on 8 vCPUs (AMD EPYC).", "HSE06 relaxation, with a search for lower states, in our DFT code (78 atoms): 139 s on 8 vCPUs (AMD EPYC).", "HSE06 band edges of the host in our DFT code (6 atoms): 11 s on 16 vCPUs (AMD EPYC).", "HSE06 relaxation of the host's own cell in our DFT code (6 atoms): 34 s on 8 vCPUs (Intel Xeon).", "HSE06 band edges of the host in our DFT code (6 atoms): 11 s on 8 vCPUs (AMD EPYC).", "HSE06 relaxation, with a search for lower states, in our DFT code, 3 runs (78 atoms): 17 to 24 s each on one H200.", "DD-RSH-CAM single point, with a search for lower states, in our DFT code (78 atoms): 417 s on 8 vCPUs (AMD EPYC).", "DD-RSH-CAM relaxation, with a search for lower states, in our DFT code (78 atoms): 310 s on 8 vCPUs (AMD EPYC).", "DD-RSH-CAM band edges of the host in our DFT code (6 atoms): 13 s on 16 vCPUs (AMD EPYC).", "DD-RSH-CAM relaxation of the host's own cell in our DFT code (6 atoms): 21 s on 8 vCPUs (AMD EPYC).", "DD-RSH-CAM band edges of the host in our DFT code (6 atoms): 43 s on 8 vCPUs (Intel Xeon).", "DD-RSH-CAM relaxation, with a search for lower states, in our DFT code, 3 runs (78 atoms): 25 to 50 s each on one H200.", "HSE06 single point, with a search for lower states, in our DFT code (78 atoms): 11 s on one H200.", "DD-RSH-CAM single point, with a search for lower states, in our DFT code (78 atoms): 16 s on one H200.", "HSE06 single point of a reference in our DFT code, 2 runs (2 atoms): 22 to 37 s each on 8 vCPUs (AMD EPYC).", "r²SCAN single point, with a search for lower states, in our DFT code, 3 runs (78 atoms): 48 to 60 s each on 8 vCPUs (AMD EPYC, Intel Xeon).", "r²SCAN single point of a reference in our DFT code, 2 runs (2 atoms): 3 to 6 s each on 8 vCPUs (AMD EPYC)."]}